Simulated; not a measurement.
{"formula": "Ca3InO", "space_group": "Pm-3m", "property": "orbital make-up of the electronic states", "method": {"name": "r²SCAN, with Löwdin's projections of the states", "program": "our DFT code", "known_error": "In our tests on 61 crystals, our DFT code and VASP agreed within 0.05 eV on a centre and 1 point on a share nine times in ten, but another choice of orbitals often changes a share by 10 to 60% of itself, and typically moves a centre by 0.1 eV, or by 0.3 for an early metal's d and 0.7 for a metal's p."}, "notes": ["Our DFT code projects the states on free atoms' orbitals, made orthogonal by Löwdin's method, and our own script averages over energy, so counts and shares are approximate."], "caution": "The crystal's structure or ground state is in some doubt; see the notes after the results.", "structure": {"cell": {"a": 4.86}, "sites": [["Ca", "3c", 0, 0.5, 0.5], ["In", "1a", 0, 0, 0], ["O", "1b", 0.5, 0.5, 0.5]], "relaxed_in": "r²SCAN", "starting_structure": "a calculated one, made by putting other elements into a structure from the Materials Project or the Crystallography Open Database and relaxing it with the learned potential PET-OMat"}, "values": {"filled_shells": null, "shares_at_the_fermi_level_percent": null}, "ground_state": {"method": "r²SCAN", "program": "our DFT code", "energy_above_hull_meV_per_atom": 0, "magnetic_order": "ferromagnetic", "kind_of_order_is_decided_in_this_method": false}, "notes_on_the_results": {"notes": ["A run for this analysis departs from the ground state's: a moment differs by 0.18 μB. So one of the two isn't converged, or they are in different states. For that reason its figures, which follow, don't count as the crystal's values. Filled states per atom, of the shells that this analysis covers, with their centre, and in brackets their mean energies around the 10% and the 90% mark: In 5s, 1.6 electrons at −5.19 eV (−5.87 to −3.62); In 5p, 3.7 electrons at −0.94 eV (−1.93 to −0.15); O 2p, 5.4 electrons at −4.46 eV (−5.03 to −4.02). Energies are from the Fermi level, and states are counted down to −12 eV, or −17 for In 5s. A shell may have gaps between its marks, and a little weight in a distant band can pull either one far out.", "A run for this analysis departs from the ground state's: a moment differs by 0.18 μB. So one of the two isn't converged, or they are in different states. For that reason its figures, which follow, don't count as the crystal's values. States at the Fermi level, per eV and per atom of each element: Ca 3d 0.514, In 5s 0.010, In 5p 1.425 and O 2p 0.010. So the states there are 50% Ca 3d, 46% In 5p and 3% in other orbitals. The d shell of Ca is wide enough to take in part of its neighbours' states, so its share can be too high. All the states, of both spins, per eV and atom: 0.618 at the Fermi level. Below it they average 0.606 over 0.3 eV and 0.520 over 1.5 eV, and above it 0.544 and 0.170. Within 1.5 eV of the Fermi level, and averaged over about 0.1 eV, that density is highest (0.74) at +0.05 eV, and stays above half of that from −1.68 to +0.23 eV. It is lowest (0.017) at +0.80 eV.", "The remaining notes are on the crystal's structure and ground state.", "DFT often gives a metal weak moments that the real one lacks, so this one's may not be real."]}, "run_times": {"this_property": ["Our DFT code, r²SCAN single point with density of states, 6 runs (5 atoms, 14×14×14 k-mesh for the density of states, spin-polarised): from 22 s (7×7×7 k-mesh) to 38 s (11×11×11 k-mesh) on 4 vCPUs (AMD EPYC), summing to 2.8 min.", "Of these, the runs added for the analysis of the shells (methods run: r²SCAN) used 5.6 vCPU-minutes.", "Of these, the runs added for the analysis of the Fermi level (methods run: r²SCAN) used 5.4 vCPU-minutes.", "A calculation may also rest on runs that weren't added for it."]}}